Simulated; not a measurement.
{"material": "amorphous Ge₀.₉La₀.₁O₁.₄₂N₀.₃₅ on GaN", "family": "amorphous insulators on GaN and silicon carbide", "design": {"channel": "GaN", "host": "Ge", "guest": "La", "share": 0.1, "nitrogen": 0.2}, "what": "one periodic stack of amorphous Ge₀.₉La₀.₁O₁.₄₂N₀.₃₅ and GaN(0001), with two interfaces", "formula": "Ga120La4Ge37H18N136O65", "method": "Quenched from the melt with the learned potential PET-MAD, and partly relaxed in r²SCAN with the channel's inner planes held. The barriers use this stack's line-up, HSE06 edges for the channel, and dielectric-dependent PBE0 edges for the vibrating glass. The channel is two mirrored halves, whose backs are capped with hydrogen and face each other across a gap.", "check_against_measurements": {"summary": "Barriers for holes were compared with 18 photoemission values from three groups, mostly of simple oxides on GaN. A change of insulator within one group's values was 0.63 eV off, against 1.03 eV for predicting no change, but among the metal oxides alone it was hardly better than predicting no change. Barriers for electrons failed the same check (1.6 eV off, no better than no change), and oxynitrides, the interface's own dipole and the other properties are unchecked.", "properties": {"barrier for holes": {"bar": "missed, with an error in a change of 0.63 eV, where 0.5 was allowed and predicting no change gives 1.03", "least_change_taken_as_resolved": "0.65 eV"}}, "failed": {"barrier for electrons": "an error in a change of 1.63 eV, against a bar of 0.50 and 1.60 for predicting no change"}}, "known_limit": "Against 12 measured cases on GaN and SiC, ten of this method's conduction edges were within about 0.8 eV, as often high as low. MgO's was about 3 eV too low, and that of an oxide of Al and Ti 1.5 eV too high. So a change in the barrier for electrons between insulators was no better than predicting none.", "caveats": ["By our own rule, a cell is partly crystallised if its cations' strongest Bragg peak is over half a perfect crystal's. Glassy ones have 0.15 to 0.4 of it, and some lie between.", "The hybrid's gaps of these glasses can miss those of real films by about 2 eV either way. Silica's is 9.9 eV against a measured 8.9 (Afanas'ev and Stesmans, 2000), and MgO's barriers on GaN are 2.3 eV for holes and 0.1 for electrons, against a measured 1.2 and 2.8 (Supardan and colleagues, 2019)."], "quench_ps": 14.7, "partly_crystallised": false, "strongest_bragg_peak_of_the_cations": 0.179, "barriers_ev": {"electrons": 1.441, "holes": 0.431}, "r2scan_gap_at_one_k_point_ev": 1.035, "largest_force_left_ev_angstrom": 0.077, "structure_from_learned_potential": {"lattice_angstrom": [[9.567, 5.524, 0.0], [-9.567, 5.524, 0.0], [0.0, 0.0, 46.211]], "sites_fractional": [["Ga", 0.9948, 0.5032, 0.6048], ["Ga", 0.1624, 0.835, 0.6035], ["Ga", 0.9989, 0.9991, 0.6101], ["Ga", 0.1629, 0.3323, 0.6054], ["Ga", 0.3288, 0.6647, 0.6058], ["Ga", 0.3318, 0.1673, 0.6067], ["Ga", 0.5013, 0.5036, 0.6073], ["Ga", 0.6701, 0.8473, 0.6107], ["Ga", 0.4897, 0.994, 0.6093], ["Ga", 0.6573, 0.3278, 0.6046], ["Ga", 0.8233, 0.6639, 0.6072], ["Ga", 0.8319, 0.1755, 0.6082], ["N", 0.165, 0.6677, 0.5918], ["N", 0.3322, 0.0011, 0.5924], ["N", 0.1627, 0.1648, 0.5938], ["N", 0.332, 0.5001, 0.5937], ["N", 0.498, 0.8316, 0.5945], ["N", 0.4947, 0.3346, 0.5923], ["N", 0.6643, 0.6771, 0.5941], ["N", 0.8365, 0.0085, 0.5951], ["N", 0.6587, 0.1587, 0.5938], ["N", 0.8255, 0.4984, 0.5929], ["N", 0.9919, 0.8312, 0.5936], ["N", 0.9975, 0.3366, 0.5923], ["Ga", 0.1668, 0.6666, 0.55], ["Ga", 0.3345, 0.0007, 0.5506], ["Ga", 0.1657, 0.1656, 0.5513], ["Ga", 0.3335, 0.5, 0.551], ["Ga", 0.5009, 0.8335, 0.5517], ["Ga", 0.4987, 0.3334, 0.5505], ["Ga", 0.6664, 0.669, 0.5516], ["Ga", 0.834, 0.001, 0.5522], ["Ga", 0.6658, 0.1646, 0.5513], ["Ga", 0.8324, 0.5002, 0.5506], ["Ga", 0.9981, 0.8335, 0.5511], ["Ga", 0.9992, 0.3331, 0.5505], ["N", 0.0, 0.5, 0.5371], ["N", 0.1667, 0.8333, 0.5371], ["N", 0.0, 0.0, 0.5371], ["N", 0.1667, 0.3333, 0.5371], ["N", 0.3333, 0.6667, 0.5371], ["N", 0.3333, 0.1667, 0.5371], ["N", 0.5, 0.5, 0.5371], ["N", 0.6667, 0.8333, 0.5371], ["N", 0.5, 0.0, 0.5371], ["N", 0.6667, 0.3333, 0.5371], ["N", 0.8333, 0.6667, 0.5371], ["N", 0.8333, 0.1667, 0.5371], ["Ga", 0.0, 0.5, 0.4948], ["Ga", 0.1667, 0.8333, 0.4948], ["Ga", 0.0, 0.0, 0.4948], ["Ga", 0.1667, 0.3333, 0.4948], ["Ga", 0.3333, 0.6667, 0.4948], ["Ga", 0.3333, 0.1667, 0.4948], ["Ga", 0.5, 0.5, 0.4948], ["Ga", 0.6667, 0.8333, 0.4948], ["Ga", 0.5, 0.0, 0.4948], ["Ga", 0.6667, 0.3333, 0.4948], ["Ga", 0.8333, 0.6667, 0.4948], ["Ga", 0.8333, 0.1667, 0.4948], ["N", 0.1667, 0.6667, 0.4809], ["N", 0.3333, 1.0, 0.4809], ["N", 0.1667, 0.1667, 0.4809], ["N", 0.3333, 0.5, 0.4809], ["N", 0.5, 0.8333, 0.4809], ["N", 0.5, 0.3333, 0.4809], ["N", 0.6667, 0.6667, 0.4809], ["N", 0.8333, 1.0, 0.4809], ["N", 0.6667, 0.1667, 0.4809], ["N", 0.8333, 0.5, 0.4809], ["N", 0.0, 0.8333, 0.4809], ["N", 1.0, 0.3333, 0.4809], ["Ga", 0.1667, 0.6667, 0.4386], ["Ga", 0.3333, 1.0, 0.4386], ["Ga", 0.1667, 0.1667, 0.4386], ["Ga", 0.3333, 0.5, 0.4386], ["Ga", 0.5, 0.8333, 0.4386], ["Ga", 0.5, 0.3333, 0.4386], ["Ga", 0.6667, 0.6667, 0.4386], ["Ga", 0.8333, 1.0, 0.4386], ["Ga", 0.6667, 0.1667, 0.4386], ["Ga", 0.8333, 0.5, 0.4386], ["Ga", 0.0, 0.8333, 0.4386], ["Ga", 1.0, 0.3333, 0.4386], ["N", 0.0, 0.5, 0.4247], ["N", 0.1667, 0.8333, 0.4247], ["N", 0.0, 0.0, 0.4247], ["N", 0.1667, 0.3333, 0.4247], ["N", 0.3333, 0.6667, 0.4247], ["N", 0.3333, 0.1667, 0.4247], ["N", 0.5, 0.5, 0.4247], ["N", 0.6667, 0.8333, 0.4247], ["N", 0.5, 0.0, 0.4247], ["N", 0.6667, 0.3333, 0.4247], ["N", 0.8333, 0.6667, 0.4247], ["N", 0.8333, 0.1667, 0.4247], ["Ga", 0.0, 0.5, 0.3824], ["Ga", 0.1667, 0.8333, 0.3824], ["Ga", 0.0, 0.0, 0.3824], ["Ga", 0.1667, 0.3333, 0.3824], ["Ga", 0.3333, 0.6667, 0.3824], ["Ga", 0.3333, 0.1667, 0.3824], ["Ga", 0.5, 0.5, 0.3824], ["Ga", 0.6667, 0.8333, 0.3824], ["Ga", 0.5, 0.0, 0.3824], ["Ga", 0.6667, 0.3333, 0.3824], ["Ga", 0.8333, 0.6667, 0.3824], ["Ga", 0.8333, 0.1667, 0.3824], ["N", 0.1667, 0.6667, 0.3685], ["N", 0.3333, 1.0, 0.3685], ["N", 0.1667, 0.1667, 0.3685], ["N", 0.3333, 0.5, 0.3685], ["N", 0.5, 0.8333, 0.3685], ["N", 0.5, 0.3333, 0.3685], ["N", 0.6667, 0.6667, 0.3685], ["N", 0.8333, 1.0, 0.3685], ["N", 0.6667, 0.1667, 0.3685], ["N", 0.8333, 0.5, 0.3685], ["N", 0.0, 0.8333, 0.3685], ["N", 1.0, 0.3333, 0.3685], ["H", 0.3333, 1.0, 0.3464], ["H", 0.1667, 0.1667, 0.3464], ["H", 0.3333, 0.5, 0.3464], ["H", 0.5, 0.8333, 0.3464], ["H", 0.6667, 0.6667, 0.3464], ["H", 0.6667, 0.1667, 0.3464], ["H", 0.8333, 0.5, 0.3464], ["H", 0.0, 0.8333, 0.3464], ["H", 1.0, 0.3333, 0.3464], ["Ga", 0.0087, 0.5101, 0.9987], ["Ga", 0.1653, 0.8253, 0.9974], ["Ga", 1.0, 0.9959, 0.0012], ["Ga", 0.1649, 0.3286, 0.0009], ["Ga", 0.3408, 0.6679, 0.0008], ["Ga", 0.3352, 0.161, 0.0022], ["Ga", 0.503, 0.503, 0.0019], ["Ga", 0.6723, 0.8384, 0.0009], ["Ga", 0.5015, 0.9999, 0.0036], ["Ga", 0.6719, 0.3373, 0.0018], ["Ga", 0.8436, 0.6649, 0.9955], ["Ga", 0.8354, 0.1708, 0.9996], ["N", 0.1762, 0.6676, 0.0142], ["N", 0.3322, 0.9951, 0.0145], ["N", 0.1694, 0.165, 0.0138], ["N", 0.3324, 0.4953, 0.0137], ["N", 0.5044, 0.8347, 0.0148], ["N", 0.501, 0.3324, 0.013], ["N", 0.6712, 0.6687, 0.0135], ["N", 0.8396, 0.0075, 0.0148], ["N", 0.6681, 0.1692, 0.0146], ["N", 0.8355, 0.4996, 0.0147], ["N", 0.0024, 0.8306, 0.0134], ["N", 0.0023, 0.3364, 0.013], ["Ga", 0.1674, 0.6669, 0.056], ["Ga", 0.3319, 0.998, 0.0566], ["Ga", 0.1663, 0.166, 0.0565], ["Ga", 0.333, 0.4995, 0.0564], ["Ga", 0.5007, 0.8328, 0.0568], ["Ga", 0.5006, 0.3333, 0.0565], ["Ga", 0.669, 0.6676, 0.0557], ["Ga", 0.8344, 0.0013, 0.0565], ["Ga", 0.6676, 0.1676, 0.0568], ["Ga", 0.8344, 0.5015, 0.0562], ["Ga", 0.9999, 0.8316, 0.0555], ["Ga", 0.9998, 0.3342, 0.0558], ["N", 0.0, 0.5, 0.0701], ["N", 0.1667, 0.8333, 0.0701], ["N", 0.0, 0.0, 0.0701], ["N", 0.1667, 0.3333, 0.0701], ["N", 0.3333, 0.6667, 0.0701], ["N", 0.3333, 0.1667, 0.0701], ["N", 0.5, 0.5, 0.0701], ["N", 0.6667, 0.8333, 0.0701], ["N", 0.5, 0.0, 0.0701], ["N", 0.6667, 0.3333, 0.0701], ["N", 0.8333, 0.6667, 0.0701], ["N", 0.8333, 0.1667, 0.0701], ["Ga", 0.0, 0.5, 0.1124], ["Ga", 0.1667, 0.8333, 0.1124], ["Ga", 0.0, 0.0, 0.1124], ["Ga", 0.1667, 0.3333, 0.1124], ["Ga", 0.3333, 0.6667, 0.1124], ["Ga", 0.3333, 0.1667, 0.1124], ["Ga", 0.5, 0.5, 0.1124], ["Ga", 0.6667, 0.8333, 0.1124], ["Ga", 0.5, 0.0, 0.1124], ["Ga", 0.6667, 0.3333, 0.1124], ["Ga", 0.8333, 0.6667, 0.1124], ["Ga", 0.8333, 0.1667, 0.1124], ["N", 0.1667, 0.6667, 0.1263], ["N", 0.3333, 1.0, 0.1263], ["N", 0.1667, 0.1667, 0.1263], ["N", 0.3333, 0.5, 0.1263], ["N", 0.5, 0.8333, 0.1263], ["N", 0.5, 0.3333, 0.1263], ["N", 0.6667, 0.6667, 0.1263], ["N", 0.8333, 1.0, 0.1263], ["N", 0.6667, 0.1667, 0.1263], ["N", 0.8333, 0.5, 0.1263], ["N", 0.0, 0.8333, 0.1263], ["N", 1.0, 0.3333, 0.1263], ["Ga", 0.1667, 0.6667, 0.1686], ["Ga", 0.3333, 1.0, 0.1686], ["Ga", 0.1667, 0.1667, 0.1686], ["Ga", 0.3333, 0.5, 0.1686], ["Ga", 0.5, 0.8333, 0.1686], ["Ga", 0.5, 0.3333, 0.1686], ["Ga", 0.6667, 0.6667, 0.1686], ["Ga", 0.8333, 1.0, 0.1686], ["Ga", 0.6667, 0.1667, 0.1686], ["Ga", 0.8333, 0.5, 0.1686], ["Ga", 0.0, 0.8333, 0.1686], ["Ga", 1.0, 0.3333, 0.1686], ["N", 0.0, 0.5, 0.1825], ["N", 0.1667, 0.8333, 0.1825], ["N", 0.0, 0.0, 0.1825], ["N", 0.1667, 0.3333, 0.1825], ["N", 0.3333, 0.6667, 0.1825], ["N", 0.3333, 0.1667, 0.1825], ["N", 0.5, 0.5, 0.1825], ["N", 0.6667, 0.8333, 0.1825], ["N", 0.5, 0.0, 0.1825], ["N", 0.6667, 0.3333, 0.1825], ["N", 0.8333, 0.6667, 0.1825], ["N", 0.8333, 0.1667, 0.1825], ["Ga", 0.0, 0.5, 0.2248], ["Ga", 0.1667, 0.8333, 0.2248], ["Ga", 0.0, 0.0, 0.2248], ["Ga", 0.1667, 0.3333, 0.2248], ["Ga", 0.3333, 0.6667, 0.2248], ["Ga", 0.3333, 0.1667, 0.2248], ["Ga", 0.5, 0.5, 0.2248], ["Ga", 0.6667, 0.8333, 0.2248], ["Ga", 0.5, 0.0, 0.2248], ["Ga", 0.6667, 0.3333, 0.2248], ["Ga", 0.8333, 0.6667, 0.2248], ["Ga", 0.8333, 0.1667, 0.2248], ["N", 0.1667, 0.6667, 0.2387], ["N", 0.3333, 1.0, 0.2387], ["N", 0.1667, 0.1667, 0.2387], ["N", 0.3333, 0.5, 0.2387], ["N", 0.5, 0.8333, 0.2387], ["N", 0.5, 0.3333, 0.2387], ["N", 0.6667, 0.6667, 0.2387], ["N", 0.8333, 1.0, 0.2387], ["N", 0.6667, 0.1667, 0.2387], ["N", 0.8333, 0.5, 0.2387], ["N", 0.0, 0.8333, 0.2387], ["N", 1.0, 0.3333, 0.2387], ["H", 0.3333, 1.0, 0.2607], ["H", 0.1667, 0.1667, 0.2607], ["H", 0.3333, 0.5, 0.2607], ["H", 0.5, 0.8333, 0.2607], ["H", 0.6667, 0.6667, 0.2607], ["H", 0.6667, 0.1667, 0.2607], ["H", 0.8333, 0.5, 0.2607], ["H", 0.0, 0.8333, 0.2607], ["H", 1.0, 0.3333, 0.2607], ["O", 0.6231, 0.298, 0.6437], ["O", 0.2298, 0.0072, 0.8211], ["O", 0.7231, 0.4973, 0.77], ["Ge", 0.3542, 0.1578, 0.6803], ["N", 0.4398, 0.1876, 0.7826], ["N", 0.8093, 0.1882, 0.9582], ["Ge", 0.1299, 0.4832, 0.6585], ["Ge", 0.4226, 0.5834, 0.9381], ["N", 0.6799, 0.1379, 0.6929], ["Ge", 0.5364, 0.3623, 0.7645], ["La", 0.8283, 0.5025, 0.8191], ["N", 0.7864, 0.6764, 0.9553], ["Ge", 0.8729, 0.3055, 0.8793], ["Ge", 0.0832, 0.8973, 0.8424], ["N", 0.4699, 0.6948, 0.8131], ["O", 0.5313, 0.828, 0.7009], ["O", 0.5629, 0.6694, 0.915], ["Ge", 0.102, 0.6622, 0.941], ["La", 0.3028, 0.8346, 0.7432], ["Ge", 0.1122, 0.3755, 0.9299], ["N", 0.3784, 0.0517, 0.7056], ["O", 0.9951, 0.619, 0.7825], ["O", 0.1488, 0.344, 0.6454], ["Ge", 0.6595, 0.8323, 0.8967], ["O", 0.4941, 0.9515, 0.8516], ["Ge", 0.8149, 0.1579, 0.8167], ["O", 0.2497, 0.4651, 0.7868], ["N", 0.3935, 0.9007, 0.7944], ["O", 0.7976, 0.6445, 0.6472], ["O", 0.1279, 0.6748, 0.9037], ["O", 0.9457, 0.7134, 0.731], ["Ge", 0.2538, 0.0877, 0.7876], ["O", 0.3647, 0.6654, 0.9612], ["Ge", 0.5557, 0.1433, 0.7207], ["O", 0.4014, 0.3768, 0.7442], ["O", 0.5454, 0.0359, 0.7501], ["O", 0.644, 0.8138, 0.8603], ["O", 0.1574, 0.8269, 0.6432], ["O", 0.8305, 0.8799, 0.9073], ["O", 0.865, 0.1799, 0.8535], ["O", 0.7693, 0.4527, 0.684], ["O", 0.9096, 0.4355, 0.7328], ["O", 0.1473, 0.9675, 0.8769], ["O", 0.4869, 0.3444, 0.6881], ["O", 0.9894, 0.274, 0.9043], ["Ge", 0.8329, 0.8541, 0.9446], ["Ge", 0.5759, 0.6635, 0.8379], ["Ge", 0.2994, 0.1122, 0.8878], ["O", 0.6553, 0.6308, 0.6987], ["O", 0.6812, 0.2147, 0.883], ["O", 0.7567, 0.9821, 0.8062], ["Ge", 0.1154, 0.2989, 0.7787], ["O", 0.7037, 0.3866, 0.9599], ["Ge", 0.5979, 0.9604, 0.6726], ["O", 0.4865, 0.5212, 0.8611], ["N", 0.2231, 0.832, 0.9572], ["O", 0.2101, 0.6043, 0.7415], ["O", 0.7036, 0.9229, 0.6501], ["O", 0.1628, 0.948, 0.7605], ["O", 0.2862, 0.6473, 0.6485], ["O", 0.3049, 0.1313, 0.6453], ["Ge", 0.3978, 0.809, 0.826], ["Ge", 0.8449, 0.3557, 0.9434], ["O", 0.9688, 0.9565, 0.8321], ["O", 0.2629, 0.6912, 0.8502], ["Ge", 0.9917, 0.883, 0.7459], ["O", 0.5161, 0.5055, 0.6464], ["N", 0.4059, 0.0483, 0.9058], ["O", 0.3668, 0.5276, 0.6996], ["O", 0.7331, 0.7014, 0.8196], ["Ge", 0.5483, 0.0417, 0.8838], ["O", 0.5058, 0.4702, 0.7923], ["Ge", 0.3588, 0.99, 0.9422], ["O", 0.4106, 0.2437, 0.8647], ["Ge", 0.0754, 0.4531, 0.7292], ["N", 0.69, 0.2086, 0.8066], ["N", 0.6099, 0.9567, 0.9094], ["O", 0.2803, 0.4773, 0.916], ["La", 0.978, 0.7769, 0.6784], ["N", 0.0462, 0.4703, 0.953], ["O", 0.1459, 0.1608, 0.7841], ["Ge", 0.8327, 0.8781, 0.8078], ["N", 0.4549, 0.9431, 0.6502], ["O", 0.4924, 0.491, 0.9601], ["O", 0.8546, 0.4176, 0.9092], ["O", 0.9736, 0.2763, 0.7987], ["O", 0.1923, 0.7524, 0.694], ["Ge", 0.5481, 0.4115, 0.8737], ["O", 0.6111, 0.3079, 0.7349], ["Ge", 0.6456, 0.5057, 0.6687], ["Ge", 0.3642, 0.3735, 0.7081], ["O", 0.9794, 0.9547, 0.7132], ["O", 0.0023, 0.5158, 0.6449], ["O", 0.0735, 0.2988, 0.7414], ["O", 0.1527, 0.2806, 0.9586], ["O", 0.8701, 0.8581, 0.7718], ["O", 0.2254, 0.185, 0.9117], ["O", 0.8463, 0.2308, 0.6479], ["Ge", 0.6706, 0.018, 0.9455], ["O", 0.2282, 0.2119, 0.6956], ["O", 0.9947, 0.9846, 0.6501], ["O", 0.9786, 0.4611, 0.8582], ["O", 0.0708, 0.4053, 0.6923], ["N", 0.0088, 0.715, 0.8456], ["Ge", 0.6561, 0.5114, 0.9414], ["O", 0.5088, 0.6786, 0.7501], ["O", 0.9873, 0.6377, 0.9713], ["N", 0.0043, 0.9807, 0.9597], ["O", 0.7048, 0.4668, 0.8587], ["O", 0.3126, 0.1213, 0.9607], ["N", 0.6963, 0.8825, 0.9611], ["Ge", 0.8879, 0.558, 0.7529], ["Ge", 0.5285, 0.6723, 0.712], ["Ge", 0.5309, 0.0836, 0.789], ["O", 0.5153, 0.0217, 0.962], ["Ge", 0.431, 0.5722, 0.7821], ["O", 0.5618, 0.4128, 0.9123], ["Ge", 0.0981, 0.6446, 0.865], ["Ge", 0.158, 0.1242, 0.9454], ["La", 0.9863, 0.1362, 0.6812], ["Ge", 0.7453, 0.2919, 0.6675], ["Ge", 0.286, 0.81, 0.6623]]}, "structure_after_r2scan": {"lattice_angstrom": [[9.567, 5.524, 0.0], [-9.567, 5.524, 0.0], [0.0, 0.0, 46.211]], "sites_fractional": [["Ga", 0.9965, 0.5029, 0.6052], ["Ga", 0.1638, 0.8349, 0.6036], ["Ga", 0.9998, 0.9997, 0.6099], ["Ga", 0.1645, 0.3324, 0.6054], ["Ga", 0.3307, 0.6658, 0.6061], ["Ga", 0.3329, 0.1673, 0.6072], ["Ga", 0.5028, 0.5038, 0.607], ["Ga", 0.6708, 0.8477, 0.6107], ["Ga", 0.4922, 0.9956, 0.6093], ["Ga", 0.6573, 0.3256, 0.605], ["Ga", 0.8246, 0.6645, 0.6073], ["Ga", 0.8333, 0.1755, 0.608], ["N", 0.1664, 0.6677, 0.5918], ["N", 0.3335, 0.0016, 0.5926], ["N", 0.1643, 0.1651, 0.5937], ["N", 0.3335, 0.501, 0.5936], ["N", 0.499, 0.832, 0.5944], ["N", 0.4956, 0.3342, 0.5924], ["N", 0.6659, 0.6774, 0.5939], ["N", 0.8374, 0.0084, 0.5948], ["N", 0.6608, 0.1586, 0.5931], ["N", 0.8261, 0.4977, 0.5934], ["N", 0.9933, 0.8315, 0.5935], ["N", 0.9992, 0.3368, 0.5921], ["Ga", 0.167, 0.6666, 0.5502], ["Ga", 0.3349, 0.0011, 0.5508], ["Ga", 0.1659, 0.1656, 0.5514], ["Ga", 0.3338, 0.5003, 0.5511], ["Ga", 0.5009, 0.8336, 0.5518], ["Ga", 0.4988, 0.3333, 0.5507], ["Ga", 0.6667, 0.6693, 0.5517], ["Ga", 0.834, 0.0011, 0.5522], ["Ga", 0.6659, 0.1644, 0.5512], ["Ga", 0.8323, 0.5, 0.5509], ["Ga", 0.9982, 0.8335, 0.5512], ["Ga", 0.9993, 0.3331, 0.5506], ["N", 0.0, 0.5, 0.5371], ["N", 0.1667, 0.8333, 0.5371], ["N", 0.0, 0.0, 0.5371], ["N", 0.1667, 0.3333, 0.5371], ["N", 0.3333, 0.6667, 0.5371], ["N", 0.3333, 0.1667, 0.5371], ["N", 0.5, 0.5, 0.5371], ["N", 0.6667, 0.8333, 0.5371], ["N", 0.5, 0.0, 0.5371], ["N", 0.6667, 0.3333, 0.5371], ["N", 0.8333, 0.6667, 0.5371], ["N", 0.8333, 0.1667, 0.5371], ["Ga", 0.0, 0.5, 0.4948], ["Ga", 0.1667, 0.8333, 0.4948], ["Ga", 0.0, 0.0, 0.4948], ["Ga", 0.1667, 0.3333, 0.4948], ["Ga", 0.3333, 0.6667, 0.4948], ["Ga", 0.3333, 0.1667, 0.4948], ["Ga", 0.5, 0.5, 0.4948], ["Ga", 0.6667, 0.8333, 0.4948], ["Ga", 0.5, 0.0, 0.4948], ["Ga", 0.6667, 0.3333, 0.4948], ["Ga", 0.8333, 0.6667, 0.4948], ["Ga", 0.8333, 0.1667, 0.4948], ["N", 0.1667, 0.6667, 0.4809], ["N", 0.3333, 1.0, 0.4809], ["N", 0.1667, 0.1667, 0.4809], ["N", 0.3333, 0.5, 0.4809], ["N", 0.5, 0.8333, 0.4809], ["N", 0.5, 0.3333, 0.4809], ["N", 0.6667, 0.6667, 0.4809], ["N", 0.8333, 1.0, 0.4809], ["N", 0.6667, 0.1667, 0.4809], ["N", 0.8333, 0.5, 0.4809], ["N", 0.0, 0.8333, 0.4809], ["N", 1.0, 0.3333, 0.4809], ["Ga", 0.1667, 0.6667, 0.4386], ["Ga", 0.3333, 1.0, 0.4386], ["Ga", 0.1667, 0.1667, 0.4386], ["Ga", 0.3333, 0.5, 0.4386], ["Ga", 0.5, 0.8333, 0.4386], ["Ga", 0.5, 0.3333, 0.4386], ["Ga", 0.6667, 0.6667, 0.4386], ["Ga", 0.8333, 1.0, 0.4386], ["Ga", 0.6667, 0.1667, 0.4386], ["Ga", 0.8333, 0.5, 0.4386], ["Ga", 0.0, 0.8333, 0.4386], ["Ga", 1.0, 0.3333, 0.4386], ["N", 0.0, 0.5, 0.4247], ["N", 0.1667, 0.8333, 0.4247], ["N", 0.0, 0.0, 0.4247], ["N", 0.1667, 0.3333, 0.4247], ["N", 0.3333, 0.6667, 0.4247], ["N", 0.3333, 0.1667, 0.4247], ["N", 0.5, 0.5, 0.4247], ["N", 0.6667, 0.8333, 0.4247], ["N", 0.5, 0.0, 0.4247], ["N", 0.6667, 0.3333, 0.4247], ["N", 0.8333, 0.6667, 0.4247], ["N", 0.8333, 0.1667, 0.4247], ["Ga", 0.0, 0.5, 0.3824], ["Ga", 0.1667, 0.8333, 0.3824], ["Ga", 0.0, 0.0, 0.3824], ["Ga", 0.1667, 0.3333, 0.3824], ["Ga", 0.3333, 0.6667, 0.3824], ["Ga", 0.3333, 0.1667, 0.3824], ["Ga", 0.5, 0.5, 0.3824], ["Ga", 0.6667, 0.8333, 0.3824], ["Ga", 0.5, 0.0, 0.3824], ["Ga", 0.6667, 0.3333, 0.3824], ["Ga", 0.8333, 0.6667, 0.3824], ["Ga", 0.8333, 0.1667, 0.3824], ["N", 0.1667, 0.6667, 0.3685], ["N", 0.3333, 1.0, 0.3685], ["N", 0.1667, 0.1667, 0.3685], ["N", 0.3333, 0.5, 0.3685], ["N", 0.5, 0.8333, 0.3685], ["N", 0.5, 0.3333, 0.3685], ["N", 0.6667, 0.6667, 0.3685], ["N", 0.8333, 1.0, 0.3685], ["N", 0.6667, 0.1667, 0.3685], ["N", 0.8333, 0.5, 0.3685], ["N", 0.0, 0.8333, 0.3685], ["N", 1.0, 0.3333, 0.3685], ["H", 0.3333, 1.0, 0.3464], ["H", 0.1667, 0.1667, 0.3464], ["H", 0.3333, 0.5, 0.3464], ["H", 0.5, 0.8333, 0.3464], ["H", 0.6667, 0.6667, 0.3464], ["H", 0.6667, 0.1667, 0.3464], ["H", 0.8333, 0.5, 0.3464], ["H", 0.0, 0.8333, 0.3464], ["H", 1.0, 0.3333, 0.3464], ["Ga", 0.0085, 0.5093, 0.9982], ["Ga", 0.1658, 0.8254, 0.9974], ["Ga", 0.9995, 0.9956, 0.0007], ["Ga", 0.1647, 0.3282, 0.0007], ["Ga", 0.3405, 0.6673, 0.0006], ["Ga", 0.3346, 0.1607, 0.002], ["Ga", 0.503, 0.5021, 0.0014], ["Ga", 0.6717, 0.8372, 0.0007], ["Ga", 0.5012, 0.9997, 0.0034], ["Ga", 0.6715, 0.3366, 0.0014], ["Ga", 0.8453, 0.664, 0.9949], ["Ga", 0.8349, 0.1704, 0.9991], ["N", 0.1757, 0.6669, 0.0142], ["N", 0.3326, 0.9955, 0.0145], ["N", 0.169, 0.1646, 0.0137], ["N", 0.3326, 0.4948, 0.0135], ["N", 0.504, 0.8343, 0.0147], ["N", 0.5008, 0.3318, 0.013], ["N", 0.6707, 0.6679, 0.0133], ["N", 0.8393, 0.0072, 0.0146], ["N", 0.6679, 0.1688, 0.0146], ["N", 0.8351, 0.4985, 0.0146], ["N", 0.0025, 0.8307, 0.0133], ["N", 0.0021, 0.3355, 0.0129], ["Ga", 0.1674, 0.6668, 0.0559], ["Ga", 0.332, 0.998, 0.0566], ["Ga", 0.1661, 0.1659, 0.0564], ["Ga", 0.333, 0.4995, 0.0563], ["Ga", 0.5006, 0.8329, 0.0567], ["Ga", 0.5006, 0.3334, 0.0563], ["Ga", 0.6688, 0.6676, 0.0554], ["Ga", 0.8343, 0.0015, 0.0563], ["Ga", 0.6676, 0.1676, 0.0567], ["Ga", 0.8343, 0.5014, 0.056], ["Ga", 0.9996, 0.8315, 0.0554], ["Ga", 0.9996, 0.334, 0.0556], ["N", 0.0, 0.5, 0.0701], ["N", 0.1667, 0.8333, 0.0701], ["N", 0.0, 0.0, 0.0701], ["N", 0.1667, 0.3333, 0.0701], ["N", 0.3333, 0.6667, 0.0701], ["N", 0.3333, 0.1667, 0.0701], ["N", 0.5, 0.5, 0.0701], ["N", 0.6667, 0.8333, 0.0701], ["N", 0.5, 0.0, 0.0701], ["N", 0.6667, 0.3333, 0.0701], ["N", 0.8333, 0.6667, 0.0701], ["N", 0.8333, 0.1667, 0.0701], ["Ga", 0.0, 0.5, 0.1124], ["Ga", 0.1667, 0.8333, 0.1124], ["Ga", 0.0, 0.0, 0.1124], ["Ga", 0.1667, 0.3333, 0.1124], ["Ga", 0.3333, 0.6667, 0.1124], ["Ga", 0.3333, 0.1667, 0.1124], ["Ga", 0.5, 0.5, 0.1124], ["Ga", 0.6667, 0.8333, 0.1124], ["Ga", 0.5, 0.0, 0.1124], ["Ga", 0.6667, 0.3333, 0.1124], ["Ga", 0.8333, 0.6667, 0.1124], ["Ga", 0.8333, 0.1667, 0.1124], ["N", 0.1667, 0.6667, 0.1263], ["N", 0.3333, 1.0, 0.1263], ["N", 0.1667, 0.1667, 0.1263], ["N", 0.3333, 0.5, 0.1263], ["N", 0.5, 0.8333, 0.1263], ["N", 0.5, 0.3333, 0.1263], ["N", 0.6667, 0.6667, 0.1263], ["N", 0.8333, 1.0, 0.1263], ["N", 0.6667, 0.1667, 0.1263], ["N", 0.8333, 0.5, 0.1263], ["N", 0.0, 0.8333, 0.1263], ["N", 1.0, 0.3333, 0.1263], ["Ga", 0.1667, 0.6667, 0.1686], ["Ga", 0.3333, 1.0, 0.1686], ["Ga", 0.1667, 0.1667, 0.1686], ["Ga", 0.3333, 0.5, 0.1686], ["Ga", 0.5, 0.8333, 0.1686], ["Ga", 0.5, 0.3333, 0.1686], ["Ga", 0.6667, 0.6667, 0.1686], ["Ga", 0.8333, 1.0, 0.1686], ["Ga", 0.6667, 0.1667, 0.1686], ["Ga", 0.8333, 0.5, 0.1686], ["Ga", 0.0, 0.8333, 0.1686], ["Ga", 1.0, 0.3333, 0.1686], ["N", 0.0, 0.5, 0.1825], ["N", 0.1667, 0.8333, 0.1825], ["N", 0.0, 0.0, 0.1825], ["N", 0.1667, 0.3333, 0.1825], ["N", 0.3333, 0.6667, 0.1825], ["N", 0.3333, 0.1667, 0.1825], ["N", 0.5, 0.5, 0.1825], ["N", 0.6667, 0.8333, 0.1825], ["N", 0.5, 0.0, 0.1825], ["N", 0.6667, 0.3333, 0.1825], ["N", 0.8333, 0.6667, 0.1825], ["N", 0.8333, 0.1667, 0.1825], ["Ga", 0.0, 0.5, 0.2248], ["Ga", 0.1667, 0.8333, 0.2248], ["Ga", 0.0, 0.0, 0.2248], ["Ga", 0.1667, 0.3333, 0.2248], ["Ga", 0.3333, 0.6667, 0.2248], ["Ga", 0.3333, 0.1667, 0.2248], ["Ga", 0.5, 0.5, 0.2248], ["Ga", 0.6667, 0.8333, 0.2248], ["Ga", 0.5, 0.0, 0.2248], ["Ga", 0.6667, 0.3333, 0.2248], ["Ga", 0.8333, 0.6667, 0.2248], ["Ga", 0.8333, 0.1667, 0.2248], ["N", 0.1667, 0.6667, 0.2387], ["N", 0.3333, 1.0, 0.2387], ["N", 0.1667, 0.1667, 0.2387], ["N", 0.3333, 0.5, 0.2387], ["N", 0.5, 0.8333, 0.2387], ["N", 0.5, 0.3333, 0.2387], ["N", 0.6667, 0.6667, 0.2387], ["N", 0.8333, 1.0, 0.2387], ["N", 0.6667, 0.1667, 0.2387], ["N", 0.8333, 0.5, 0.2387], ["N", 0.0, 0.8333, 0.2387], ["N", 1.0, 0.3333, 0.2387], ["H", 0.3333, 1.0, 0.2607], ["H", 0.1667, 0.1667, 0.2607], ["H", 0.3333, 0.5, 0.2607], ["H", 0.5, 0.8333, 0.2607], ["H", 0.6667, 0.6667, 0.2607], ["H", 0.6667, 0.1667, 0.2607], ["H", 0.8333, 0.5, 0.2607], ["H", 0.0, 0.8333, 0.2607], ["H", 1.0, 0.3333, 0.2607], ["O", 0.6127, 0.2734, 0.6428], ["O", 0.2381, 0.0116, 0.8209], ["O", 0.7343, 0.5049, 0.77], ["Ge", 0.3626, 0.1639, 0.6801], ["N", 0.4459, 0.1922, 0.7819], ["N", 0.8066, 0.1876, 0.9577], ["Ge", 0.1348, 0.4843, 0.6589], ["Ge", 0.4215, 0.5799, 0.9379], ["N", 0.6838, 0.1386, 0.6927], ["Ge", 0.5461, 0.3684, 0.7646], ["La", 0.8494, 0.5043, 0.8177], ["N", 0.7859, 0.6754, 0.955], ["Ge", 0.8756, 0.3153, 0.8805], ["Ge", 0.091, 0.9, 0.8419], ["N", 0.4791, 0.6993, 0.813], ["O", 0.5333, 0.83, 0.7007], ["O", 0.5625, 0.6627, 0.915], ["Ge", 0.1022, 0.6604, 0.9412], ["La", 0.3052, 0.8384, 0.7445], ["Ge", 0.1117, 0.3756, 0.9303], ["N", 0.387, 0.0561, 0.7048], ["O", 0.0116, 0.6297, 0.7806], ["O", 0.1517, 0.3448, 0.6452], ["Ge", 0.6548, 0.8263, 0.8968], ["O", 0.5073, 0.9706, 0.851], ["Ge", 0.8189, 0.1652, 0.8165], ["O", 0.2584, 0.4743, 0.7866], ["N", 0.4041, 0.9056, 0.7946], ["O", 0.802, 0.6529, 0.6474], ["O", 0.1396, 0.6831, 0.9045], ["O", 0.95, 0.7245, 0.731], ["Ge", 0.2608, 0.0962, 0.7879], ["O", 0.3652, 0.6633, 0.9611], ["Ge", 0.5621, 0.1479, 0.7208], ["O", 0.4118, 0.3855, 0.7445], ["O", 0.5507, 0.0393, 0.7499], ["O", 0.6414, 0.8132, 0.8603], ["O", 0.1594, 0.8268, 0.6431], ["O", 0.8275, 0.878, 0.9071], ["O", 0.8511, 0.1873, 0.8541], ["O", 0.7689, 0.4517, 0.681], ["O", 0.9214, 0.4514, 0.7307], ["O", 0.1503, 0.9693, 0.8768], ["O", 0.4933, 0.3512, 0.6878], ["O", 0.988, 0.2755, 0.9048], ["Ge", 0.8317, 0.8524, 0.9444], ["Ge", 0.5859, 0.6664, 0.8371], ["Ge", 0.3018, 0.1135, 0.8876], ["O", 0.662, 0.6387, 0.6983], ["O", 0.6902, 0.2112, 0.8921], ["O", 0.7626, 0.9887, 0.8074], ["Ge", 0.1225, 0.3074, 0.78], ["O", 0.7022, 0.3856, 0.9598], ["Ge", 0.5999, 0.9625, 0.6725], ["O", 0.5109, 0.5236, 0.8602], ["N", 0.2219, 0.8311, 0.9575], ["O", 0.2266, 0.6108, 0.7399], ["O", 0.7033, 0.9238, 0.6495], ["O", 0.1684, 0.9574, 0.7604], ["O", 0.2888, 0.6491, 0.6486], ["O", 0.3021, 0.135, 0.6457], ["Ge", 0.4115, 0.8182, 0.8265], ["Ge", 0.8431, 0.3555, 0.9428], ["O", 0.9795, 0.9628, 0.8316], ["O", 0.2814, 0.705, 0.8522], ["Ge", 0.998, 0.8945, 0.746], ["O", 0.5213, 0.5073, 0.6458], ["N", 0.4051, 0.0474, 0.9061], ["O", 0.3741, 0.5313, 0.699], ["O", 0.7457, 0.7097, 0.8196], ["Ge", 0.5515, 0.0425, 0.8852], ["O", 0.5156, 0.4772, 0.7923], ["Ge", 0.3574, 0.9878, 0.9422], ["O", 0.4153, 0.2428, 0.8645], ["Ge", 0.0845, 0.4607, 0.7294], ["N", 0.7021, 0.219, 0.8033], ["N", 0.5972, 0.9428, 0.9102], ["O", 0.2789, 0.4751, 0.9158], ["La", 0.9835, 0.7865, 0.6783], ["N", 0.0463, 0.4688, 0.9533], ["O", 0.1521, 0.1679, 0.7838], ["Ge", 0.841, 0.8868, 0.8078], ["N", 0.4564, 0.9425, 0.6499], ["O", 0.4915, 0.4865, 0.9596], ["O", 0.8659, 0.4356, 0.9099], ["O", 0.9874, 0.2864, 0.8021], ["O", 0.1935, 0.757, 0.6943], ["Ge", 0.5626, 0.4067, 0.8723], ["O", 0.6188, 0.3143, 0.7346], ["Ge", 0.6499, 0.5153, 0.6692], ["Ge", 0.3708, 0.3775, 0.7085], ["O", 0.9851, 0.9633, 0.713], ["O", 0.0061, 0.5142, 0.6451], ["O", 0.0728, 0.3049, 0.7432], ["O", 0.1526, 0.2794, 0.9587], ["O", 0.8747, 0.8717, 0.7713], ["O", 0.2259, 0.1853, 0.9114], ["O", 0.8482, 0.23, 0.6474], ["Ge", 0.6683, 0.0159, 0.9453], ["O", 0.2349, 0.216, 0.6962], ["O", 0.9953, 0.9884, 0.6498], ["O", 0.9963, 0.4679, 0.8596], ["O", 0.0806, 0.4067, 0.6928], ["N", 0.021, 0.7177, 0.8453], ["Ge", 0.6568, 0.5107, 0.9408], ["O", 0.5188, 0.6841, 0.7501], ["O", 0.9854, 0.6357, 0.971], ["N", 0.0034, 0.9806, 0.9592], ["O", 0.7124, 0.4348, 0.8569], ["O", 0.3104, 0.1191, 0.9608], ["N", 0.6954, 0.8811, 0.961], ["Ge", 0.8971, 0.5688, 0.752], ["Ge", 0.5324, 0.6763, 0.7122], ["Ge", 0.5383, 0.089, 0.7884], ["O", 0.5139, 0.0205, 0.962], ["Ge", 0.4401, 0.578, 0.7819], ["O", 0.5716, 0.4146, 0.911], ["Ge", 0.1123, 0.6522, 0.8657], ["Ge", 0.1579, 0.1237, 0.945], ["La", 0.9918, 0.1411, 0.6815], ["Ge", 0.7427, 0.2873, 0.6668], ["Ge", 0.2885, 0.8123, 0.6628]]}, "definitions": "The barrier for holes is the channel's valence edge less the insulator's, and that for electrons is the insulator's conduction edge less the channel's. By our own rule, the glass's valence edge passes over one filled level for every 20 anions, which in oxides usually puts it 0.2 to 0.7 eV under the highest, and with nitrogen can put it further. Its conduction edge passes over up to as many empty levels that are spread over fewer than ten atoms.", "run_times": ["r²SCAN and HSE06 on the channel's crystal (4 atoms): 11 s on 16 vCPUs (Intel Xeon).", "melt, quench and vibrations of the glass with PET-MAD, 6 runs (111 atoms): 2,369 to 2,764 s each on 4 vCPUs (AMD EPYC).", "r²SCAN relaxation of the glass in the DFT code, 6 runs (111 atoms): 261 to 869 s each on 16 vCPUs (AMD EPYC, Intel Xeon).", "levels of the glass in the DFT code, once with HSE06 and twice with dielectric-dependent PBE0, 6 runs (111 atoms): 520 to 758 s each on 16 vCPUs (AMD EPYC, Intel Xeon).", "melt and quench of the insulator on the channel with PET-MAD, 10 runs (290 atoms): 1,099 to 2,039 s each on 16 vCPUs (AMD EPYC).", "r²SCAN relaxation of the stack in the DFT code, 10 runs (380 atoms): 411 to 968 s each on 16 vCPUs (AMD EPYC, Intel Xeon)."]}